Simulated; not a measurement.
{"film": "amorphous InGaZnO₄ (cooled at 270 K/ps)", "defect": "one H in an oxygen vacancy", "method": "Plane-wave PAW DFT in VASP 6.6.1, with the potentials In_d, Ga_d_GW, Zn, O and H, at 450 eV, in a periodic amorphous cell of about 72 metal atoms, made self-consistent at the one k-point (¼, ¼, ¼). Each run begins with a rough one in PBEsol, which in a charged cell gives a BRMIX warning, as it starts from neutral atoms. Every run is a single point at a structure that r²SCAN relaxed in our DFT code, in a cell that a learned potential had quenched. A defect's structure is a minimum from a search about one site. It needn't be the lowest there, nor its charge the stable one. The cell has one defect for about 100 O, and a uniform background cancels any charge. Its O are matched to the perfect film's by the least movement, which also names any vacant site, and a distance from the defect is from the nearest of that site and its H. r²SCAN and LAK are meta-GGAs, and HSE06 is a screened hybrid. A quadrupole coupling, as NMR sees it, is C_Q = eQV_zz/h, where V_zz is the largest principal value in size of the electric field gradient at the nucleus, with the atoms at rest and no spin. η is that tensor's asymmetry, from 0 to 1, and near 1 the sign of C_Q means little. Q is 2.85783 for ²H, −25.58 for ¹⁷O, 772 for ¹¹⁵In, 107 for ⁷¹Ga and 122 for ⁶⁷Zn, in mb (Pyykkö, Mol. Phys. 116, 1328, 2018), the last good to 8%. The cores are frozen, so their polarisation is left out. The atoms described are any H, any hydroxyl's O, the nearest metal to any H on metal and, where electrons are trapped, the nearby metal or pair of metals whose spheres gain most s electrons in r²SCAN. Beside an H, those must also match the metals that hold the electrons in our DFT code. If that leaves no O or no metal, the most changed one is added, which is that within 4 Å whose 1s level the defect moves most, up or down. In, Ga and Zn count as bonded to O within 2.65, 2.35 and 2.5 Å, and to H within 2.45, 2.2 and 2.25, and H to O within 1.3.", "film's_making": "The film is modelled by 8 cubic, periodic and stoichiometric cells of 168 atoms, with no surface and no hydrogen of their own. A learned potential cooled each from a melt, at 270 K/ps from 1,900 to 700 K, at no pressure. r²SCAN relaxed the cells to zero pressure, though a cube keeps a shear stress of about 1 GPa, and aged them: it put a vacancy (neutral, and +2) or a proton at each O, or a hydride beside each metal atom, relaxed, undid that and relaxed again, and kept any form that was over 0.04 eV lower with no O–O or metal–metal bond. A wider search can still find lower ones. A sputtered or ALD film isn't made so, and its structure may differ.", "known_errors": "Against PySCF's r²SCAN with all electrons in 11 small molecules, the gradients at In, Ga and Zn were on average 10 to 12% too small with the usual potentials, and 2 to 4% with semicore ones, which free the next s and p shells. With either they were about 4% too small at O, and 3% too large at H. In four cells of amorphous InGaZnO₄, semicore potentials raised In's by 10%, Ga's by 9% and Zn's by 4%. No value here is corrected for that. In five defects' cells with the usual potentials, a cutoff of 600 eV or four k-points moved an element's in r²SCAN by under 1% on average. No larger cell was tried, and no second code has repeated a film.", "lab_check": "Against seven measured couplings of Zn, Ga and O in crystalline oxides and hydroxides, r²SCAN's median miss was 20%, which misses our bar of 15%, LAK's 20% and HSE06's 18%. r²SCAN's were 20 to 26% too small at three Ga, 43% at the one Zn, and up to 17% too large at three O. With semicore potentials, which we tried afterwards, its median miss was 18%. We found none at In or H, or in a film.", "series": "Quadrupole couplings: single H atoms in oxygen vacancies in amorphous InGaZnO₄ (cooled at 270 K/ps)", "cell": {"name": "cell 3, site 121", "atoms_with_no_defect": "In24 Ga24 Zn24 O96", "side_Å": 13.01, "film's_density_g/cm³": 5.75}, "charge": "+1", "hydrogen_is": "H on metal", "metals_about_the_vacant_site_in_the_perfect_film": "In2Zn2", "atoms_within_4_Å_of_the_defect_or_described_below,_by_their_numbers_in_this_cell,_xyz_in_Å": "the vacant site: -0.01 0.40 0.09; H 167: 0.00 0.00 0.00; In 14: 1.89 0.07 0.36; In 2: -0.36 -1.58 -1.27; O 86: 1.77 -1.15 -1.56; O 129: -2.20 -0.68 -1.49; Zn 55: -1.07 0.67 2.67; Zn 60: -2.72 0.93 -0.54; O 142: 2.20 2.05 0.89; O 163: 1.72 -1.51 1.76; O 109: -2.48 1.33 1.45; Zn 52: 0.93 3.30 0.09; O 137: 0.03 -3.17 0.00; O 79: 0.84 1.06 3.16; O 136: -2.05 2.54 -1.41; In 1: -0.23 -2.71 1.96; O 125: -0.10 1.20 -3.21; O 82: -1.24 -1.25 3.08; Ga 28: -0.69 2.83 -2.55; O 132: 0.82 3.49 -1.70; In 4: 1.91 0.57 -3.19; O 97: 0.44 3.81 1.78; O 158: 3.20 1.45 -1.73", "nuclei": [{"nucleus": "²H of atom 167", "is": "an H on metal", "neighbours_(and_how_many_O_each_metal_has)": "In at 1.92 Å (4 O), In at 2.06 Å (4 O); nearest O at 2.62 and 2.74 Å", "C_Q_MHz": {"r²SCAN": 0.03, "LAK": 0.031, "HSE06": 0.031}, "η": {"r²SCAN": 0.8, "LAK": 0.78, "HSE06": 0.79}}, {"nucleus": "¹⁷O of atom 109", "is": "the most changed O within 4 Å", "neighbours_(and_how_many_O_each_metal_has)": "Zn at 1.90 Å (4 O), Zn at 1.98 Å (4 O), Zn at 2.01 Å (4 O), Zn at 2.04 Å (4 O)", "from_the_defect_Å": 2.97, "in_the_perfect_film": "Zn at 1.95 Å (4 O), Zn at 1.97 Å (4 O), Zn at 2.01 Å (4 O), Zn at 2.02 Å (4 O)", "moved_from_there_Å": 0.06, "in_the_perfect_film_in_r²SCAN": {"C_Q_MHz": 2.21, "η": 0.52}, "C_Q_MHz": {"r²SCAN": 0.87, "LAK": 0.79, "HSE06": 0.92}, "η": {"r²SCAN": 0.67, "LAK": 0.56, "HSE06": 0.72}}, {"nucleus": "¹¹⁵In of atom 14", "is": "the nearest metal to an H on metal", "neighbours": "O at 2.07, 2.12, 2.16 and 2.28 Å; H at 1.92 Å; nearest metal Ga at 3.11 Å", "from_the_defect_Å": 1.92, "in_the_perfect_film": "O at 2.09, 2.11, 2.12, 2.13 and 2.23 Å; nearest metal Zn at 2.95 Å", "moved_from_there_Å": 0.18, "in_the_perfect_film_in_r²SCAN": {"C_Q_MHz": 234, "η": 0.48}, "C_Q_MHz": {"r²SCAN": 244, "LAK": 244, "HSE06": 255}, "η": {"r²SCAN": 0.38, "LAK": 0.38, "HSE06": 0.39}}], "other_atoms_within_4_Å": {"columns": "the atom (and its neighbours), its distance from the defect in Å, C_Q in MHz in the perfect film in r²SCAN, the same here in r²SCAN, LAK and HSE06, and η here in r²SCAN", "rows": ["In 2 (4 O and 1 H, was 5 O) 2.06 245 222 219 235 0.84", "O 86 (In3Ga) 2.62 -2.86 -2.53 -2.46 -2.58 0.90", "O 129 (InGaZn) 2.74 5.83 6.10 5.61 6.33 0.40", "Zn 55 (4 O) 2.81 16.1 18.9 19.3 19.2 0.44", "Zn 60 (4 O) 2.83 -8.0 8.7 8.7 8.8 0.92", "O 142 (In2GaZn) 2.87 -2.95 -3.31 -3.14 -3.49 0.75", "O 163 (In3Zn) 2.89 -2.46 -2.23 -2.11 -2.38 0.38", "Zn 52 (3 O, was 4 O) 3.05 -23.1 55.2 55.6 56.3 0.68", "O 137 (In2Ga) 3.17 5.99 5.93 5.43 6.22 0.38", "O 79 (GaZn3) 3.25 2.32 3.03 2.89 3.09 0.66", "O 136 (GaZn2) 3.32 4.02 4.05 3.67 4.29 0.76", "In 1 (5 O) 3.35 -229 -256 -254 -269 0.51", "O 125 (In2Ga) 3.40 4.65 4.81 4.46 5.04 0.48", "O 82 (In2GaZn, was InGaZn) 3.55 3.10 2.03 1.85 2.11 0.64", "Ga 28 (4 O) 3.65 12.0 14.8 14.8 15.4 0.59", "O 132 (InGaZn) 3.67 4.75 5.02 4.60 5.24 0.19", "In 4 (6 O) 3.76 -227 231 230 244 0.94", "O 97 (InGaZn) 3.84 5.62 4.47 4.09 4.71 0.60", "O 158 (In2Ga) 3.84 -3.93 4.23 4.01 4.39 0.81"]}, "run_times": ["r²SCAN ground state, with core levels and field gradients, in VASP, 2 runs (168 atoms): 464 to 626 s each on 16 vCPUs (AMD EPYC, Intel Xeon).", "LAK ground state, with core levels and field gradients, in VASP (168 atoms): 1,079 s on 16 vCPUs (AMD EPYC).", "HSE06 ground state, with core levels and field gradients, in VASP (168 atoms): 2,175 s on 16 vCPUs (Intel Xeon)."]}